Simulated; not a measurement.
{"formula": "Ti2AlC", "space_group": "P6_3/mmc", "property": "sound speeds, the Debye temperature, and rough estimates of the thermal conductivity", "method": {"name": "Christoffel's equation for sound, starting from the crystal as relaxed in r²SCAN+rVV10", "program": "dft", "run_in": "r²SCAN+rVV10", "by_quantity": ["Debye temperature, longitudinal speed of sound, transverse speed of sound: r²SCAN+rVV10, from the elastic constants"], "in_general": "The elastic constants, from strained cells in the ground state's own method, give the speeds and the Debye temperature. Cahill's model gives the conductivity of a glass, and Slack's formula a rough one for the crystal, with no scattering calculated and the anharmonicity guessed from Poisson's ratio. In our test on 51 measured crystals, with r²SCAN's elastic constants, Slack's was typically off by a factor of 2.6, either way. The ground state's own program gives the stresses. Our own scripts fit the elastic constants to them, and apply the published formulas."}, "structure": {"cell": {"a": 3.05, "c": 13.691}, "sites": [["Ti", "4f", "1/3", "2/3", 0.5836], ["Al", "2c", "1/3", "2/3", 0.25], ["C", "2a", 0, 0, 0]], "relaxed_in": "r²SCAN+rVV10", "starting_structure": "a calculated one from the Materials Project"}, "values": {"longitudinal_sound_speed_of_a_polycrystal_in_km/s": 8.83, "shear_sound_speed_of_a_polycrystal_in_km/s": 5.55, "Debye_mean_of_the_sound_speeds_in_km/s": 6.11, "highest_sound_speed_in_any_direction_in_km/s": 9.01, "lowest_sound_speed_in_any_direction_in_km/s": 5.46, "acoustic_impedance_of_a_polycrystal_in_MRayl": 35.8, "Debye_temperature_from_the_elastic_constants_in_K": 759, "least_lattice_thermal_conductivity_at_300_K_by_Cahill's_model_in_W/(m_K)": 1.4, "lattice_thermal_conductivity_at_300_K_by_Slack's_formula_in_W/(m_K)": null}, "notes_on_the_results": {"notes": ["Sound, from the elastic constants by the DFT code's r²SCAN+rVV10: in a polycrystal 8.83 km/s lengthwise and 5.55 in shear, from a bulk modulus of 149 GPa, a shear modulus of 125 GPa and a density of 4.06 g/cm³. Its acoustic impedance is 35.8 MRayl.", "The three waves' speeds in km/s are 9.01, 5.68 and 5.46 along a; 8.56, 5.46 and 5.46 along c. Over all directions they range from 5.46 to 9.01.", "Debye temperature: 759 K, from a mean speed of 6.11 km/s, which is over the single crystal's directions and weights the slowest waves most.", "Cahill's model gives 1.40 W/(m K) at 300 K for the conductivity that its lattice would have as a glass, which is roughly the least that it could have.", "In r²SCAN+rVV10 it is a metal, whose electrons carry and scatter heat, so Slack's estimate is left out."]}, "run_times": {"this_calculation": ["r²SCAN+rVV10 relaxation in a fixed cell for the elastic constants, 4 runs (8 atoms, 2,420 k-points): from 11 s (3 steps) to 48 s (5 steps) on 16 vCPUs (AMD EPYC), summing to 1.9 min."]}}